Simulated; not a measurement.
{"formula": "TiSi2", "space_group": "Fddd", "property": "vacancy", "of": {"defect": "Ti vacancy", "charge": 0}, "method": {"name": "r²SCAN supercell, relaxed in a fixed cell", "program": "dft", "known_error": "In 25 pure metals the vacancy's energy was 0.3 eV from the measured one on average and up to 1.1 eV off; no alloy or metallic compound was checked, and of magnetic compounds only two oxides, whose O vacancies were 0.3 and 0.9 eV too high."}, "notes": ["It is in a supercell of 48 atoms that repeats every 9.5 Å.", "In the compound the chemical potential of Ti is at most its element's, and wherever it is lower, the vacancy costs less by as much.", "The remaining notes are on the crystal's structure and ground state.", "A real form can lie above another if it is made at high pressure or temperature. DFT can also misrank two forms, as r²SCAN puts rutile above anatase, and hcp Co above bcc."], "structure": {"origin_choice": 2, "cell": {"a": 4.779, "b": 8.24, "c": 8.514}, "sites": [["Ti", "8a", 0.125, 0.125, 0.125], ["Si", "16f", 0.125, 0.4624, 0.125]], "relaxed_in": "r²SCAN", "starting_structure": "a measured one from the Crystallography Open Database"}, "values": {"formation_energy_with_its_atom_put_in_its_element_eV": 4.02, "the_same_with_no_atom_moved_eV": 4.29, "element_as": "ω-Ti (space group P6/mmm, lower in r²SCAN than its usual form)", "change_of_net_moment_muB": 0.0}, "ground_state": {"method": "r²SCAN", "program": "dft", "energy_above_hull_meV_per_atom": 23, "magnetic_order": "none"}, "notes_on_the_results": {"notes": ["Relaxing moves the nearest atoms: 10 Si by between 0.11 Å inwards and 0.02 Å outwards.", "A learned potential (PET-OMat) gave DFT its first guess, and found no other low minimum by pushing the atoms around this vacancy.", "The remaining notes are on the crystal's structure and ground state.", "The crystal lies 23 meV per atom above another structure of this formula, one from the Materials Project in space group Cmcm."]}, "run_times": {"this_property": ["The learned potential PET-OMat, relaxations of a supercell with a vacancy (47 atoms, 1 defect position): 19 s on 16 vCPUs (AMD EPYC).", "r²SCAN relaxation in a fixed cell, 2 runs (3×3×3 k-mesh, 4 steps): 69 s (48 atoms) and 83 s (47 atoms) on 16 vCPUs (Intel Xeon).", "r²SCAN single point, 4 runs (47 atoms): from 24 s (3×3×3 k-mesh) to 1.7 min (6×6×6 k-mesh) on 16 vCPUs, summing to 5.0 min.", "r²SCAN single point, 2 runs (6 atoms): 4 s (6×6×6 k-mesh) and 16 s (12×12×12 k-mesh) on 4 vCPUs (Intel Xeon).", "Together these used 2.1 vCPU-hours.", "Its runs, timed or not, include those on the perfect crystal, but not any shared ones behind its element's energy."]}}